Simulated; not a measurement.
{"material": "amorphous LuTaO₄ on GaN", "family": "amorphous insulators on GaN and silicon carbide", "design": {"channel": "GaN", "host": "Lu", "guest": "Ta", "share": 0.5, "nitrogen": 0}, "what": "one periodic stack of amorphous LuTaO₄ and GaN(0001), with two interfaces", "formula": "Ga120Lu17Ta17H18N120O77", "method": "Quenched from the melt with the learned potential PET-MAD, and partly relaxed in r²SCAN with the channel's inner planes held. The barriers use this stack's line-up, HSE06 edges for the channel, and dielectric-dependent PBE0 edges for the vibrating glass. The channel is two mirrored halves, whose backs are capped with hydrogen and face each other across a gap.", "check_against_measurements": {"summary": "Barriers for holes were compared with 18 photoemission values from three groups, mostly of simple oxides on GaN. A change of insulator within one group's values was 0.63 eV off, against 1.03 eV for predicting no change, but among the metal oxides alone it was hardly better than predicting no change. Barriers for electrons failed the same check (1.6 eV off, no better than no change), and oxynitrides, the interface's own dipole and the other properties are unchecked.", "properties": {"barrier for holes": {"bar": "missed, with an error in a change of 0.63 eV, where 0.5 was allowed and predicting no change gives 1.03", "least_change_taken_as_resolved": "0.65 eV"}}, "failed": {"barrier for electrons": "an error in a change of 1.63 eV, against a bar of 0.50 and 1.60 for predicting no change"}}, "known_limit": "Against 12 measured cases on GaN and SiC, ten of this method's conduction edges were within about 0.8 eV, as often high as low. MgO's was about 3 eV too low, and that of an oxide of Al and Ti 1.5 eV too high. So a change in the barrier for electrons between insulators was no better than predicting none.", "caveats": ["By our own rule, a cell is partly crystallised if its cations' strongest Bragg peak is over half a perfect crystal's. Glassy ones have 0.15 to 0.4 of it, and some lie between.", "The hybrid's gaps of these glasses can miss those of real films by about 2 eV either way. Silica's is 9.9 eV against a measured 8.9 (Afanas'ev and Stesmans, 2000), and MgO's barriers on GaN are 2.3 eV for holes and 0.1 for electrons, against a measured 1.2 and 2.8 (Supardan and colleagues, 2019)."], "against_photoemission": "This very pair wasn't compared. In the check's Ta₂O₅ on GaN, the insulator's conduction edge over the channel's valence edge is 0.78 eV above one group's measured value, and the barrier for holes is 0.44 eV above one group's measured value. This design may miss by another amount.", "quench_ps": 13.8, "partly_crystallised": false, "strongest_bragg_peak_of_the_cations": 0.363, "barriers_ev": {"electrons": 1.666, "holes": 1.149}, "r2scan_gap_at_one_k_point_ev": 2.354, "largest_force_left_ev_angstrom": 0.045, "structure_from_learned_potential": {"lattice_angstrom": [[9.567, 5.524, 0.0], [-9.567, 5.524, 0.0], [0.0, 0.0, 45.292]], "sites_fractional": [["Ga", 0.9999, 0.5005, 0.6172], ["Ga", 0.1675, 0.836, 0.6184], ["Ga", 0.0054, 0.0029, 0.6206], ["Ga", 0.1662, 0.3341, 0.6206], ["Ga", 0.3333, 0.672, 0.6192], ["Ga", 0.338, 0.1744, 0.6199], ["Ga", 0.4992, 0.5041, 0.618], ["Ga", 0.6653, 0.8368, 0.6196], ["Ga", 0.504, 0.0068, 0.6205], ["Ga", 0.668, 0.3373, 0.618], ["Ga", 0.8297, 0.6721, 0.6196], ["Ga", 0.834, 0.1692, 0.6198], ["N", 0.1663, 0.67, 0.6044], ["N", 0.3356, 0.0048, 0.6064], ["N", 0.1705, 0.1703, 0.6054], ["N", 0.3309, 0.503, 0.6056], ["N", 0.4998, 0.8393, 0.6054], ["N", 0.5016, 0.3378, 0.6046], ["N", 0.6635, 0.6703, 0.6043], ["N", 0.8365, 0.0026, 0.6066], ["N", 0.6693, 0.1704, 0.605], ["N", 0.8338, 0.5057, 0.6055], ["N", 0.0008, 0.8355, 0.6055], ["N", 0.9997, 0.3332, 0.6051], ["Ga", 0.1671, 0.6674, 0.5617], ["Ga", 0.3341, 0.001, 0.5626], ["Ga", 0.1673, 0.1672, 0.5625], ["Ga", 0.3326, 0.5001, 0.5624], ["Ga", 0.5001, 0.8342, 0.5624], ["Ga", 0.4998, 0.3336, 0.5618], ["Ga", 0.6661, 0.6672, 0.5618], ["Ga", 0.834, 0.0002, 0.5628], ["Ga", 0.6671, 0.1667, 0.5621], ["Ga", 0.8333, 0.5011, 0.5621], ["Ga", 0.9999, 0.8337, 0.5623], ["Ga", 0.0001, 0.3326, 0.5621], ["N", 0.0, 0.5, 0.548], ["N", 0.1667, 0.8333, 0.548], ["N", 0.0, 0.0, 0.548], ["N", 0.1667, 0.3333, 0.548], ["N", 0.3333, 0.6667, 0.548], ["N", 0.3333, 0.1667, 0.548], ["N", 0.5, 0.5, 0.548], ["N", 0.6667, 0.8333, 0.548], ["N", 0.5, 0.0, 0.548], ["N", 0.6667, 0.3333, 0.548], ["N", 0.8333, 0.6667, 0.548], ["N", 0.8333, 0.1667, 0.548], ["Ga", 0.0, 0.5, 0.5048], ["Ga", 0.1667, 0.8333, 0.5048], ["Ga", 0.0, 0.0, 0.5048], ["Ga", 0.1667, 0.3333, 0.5048], ["Ga", 0.3333, 0.6667, 0.5048], ["Ga", 0.3333, 0.1667, 0.5048], ["Ga", 0.5, 0.5, 0.5048], ["Ga", 0.6667, 0.8333, 0.5048], ["Ga", 0.5, 0.0, 0.5048], ["Ga", 0.6667, 0.3333, 0.5048], ["Ga", 0.8333, 0.6667, 0.5048], ["Ga", 0.8333, 0.1667, 0.5048], ["N", 0.1667, 0.6667, 0.4907], ["N", 0.3333, 1.0, 0.4907], ["N", 0.1667, 0.1667, 0.4907], ["N", 0.3333, 0.5, 0.4907], ["N", 0.5, 0.8333, 0.4907], ["N", 0.5, 0.3333, 0.4907], ["N", 0.6667, 0.6667, 0.4907], ["N", 0.8333, 1.0, 0.4907], ["N", 0.6667, 0.1667, 0.4907], ["N", 0.8333, 0.5, 0.4907], ["N", 0.0, 0.8333, 0.4907], ["N", 1.0, 0.3333, 0.4907], ["Ga", 0.1667, 0.6667, 0.4475], ["Ga", 0.3333, 1.0, 0.4475], ["Ga", 0.1667, 0.1667, 0.4475], ["Ga", 0.3333, 0.5, 0.4475], ["Ga", 0.5, 0.8333, 0.4475], ["Ga", 0.5, 0.3333, 0.4475], ["Ga", 0.6667, 0.6667, 0.4475], ["Ga", 0.8333, 1.0, 0.4475], ["Ga", 0.6667, 0.1667, 0.4475], ["Ga", 0.8333, 0.5, 0.4475], ["Ga", 0.0, 0.8333, 0.4475], ["Ga", 1.0, 0.3333, 0.4475], ["N", 0.0, 0.5, 0.4333], ["N", 0.1667, 0.8333, 0.4333], ["N", 0.0, 0.0, 0.4333], ["N", 0.1667, 0.3333, 0.4333], ["N", 0.3333, 0.6667, 0.4333], ["N", 0.3333, 0.1667, 0.4333], ["N", 0.5, 0.5, 0.4333], ["N", 0.6667, 0.8333, 0.4333], ["N", 0.5, 0.0, 0.4333], ["N", 0.6667, 0.3333, 0.4333], ["N", 0.8333, 0.6667, 0.4333], ["N", 0.8333, 0.1667, 0.4333], ["Ga", 0.0, 0.5, 0.3901], ["Ga", 0.1667, 0.8333, 0.3901], ["Ga", 0.0, 0.0, 0.3901], ["Ga", 0.1667, 0.3333, 0.3901], ["Ga", 0.3333, 0.6667, 0.3901], ["Ga", 0.3333, 0.1667, 0.3901], ["Ga", 0.5, 0.5, 0.3901], ["Ga", 0.6667, 0.8333, 0.3901], ["Ga", 0.5, 0.0, 0.3901], ["Ga", 0.6667, 0.3333, 0.3901], ["Ga", 0.8333, 0.6667, 0.3901], ["Ga", 0.8333, 0.1667, 0.3901], ["N", 0.1667, 0.6667, 0.376], ["N", 0.3333, 1.0, 0.376], ["N", 0.1667, 0.1667, 0.376], ["N", 0.3333, 0.5, 0.376], ["N", 0.5, 0.8333, 0.376], ["N", 0.5, 0.3333, 0.376], ["N", 0.6667, 0.6667, 0.376], ["N", 0.8333, 1.0, 0.376], ["N", 0.6667, 0.1667, 0.376], ["N", 0.8333, 0.5, 0.376], ["N", 0.0, 0.8333, 0.376], ["N", 1.0, 0.3333, 0.376], ["H", 0.3333, 1.0, 0.3535], ["H", 0.1667, 0.1667, 0.3535], ["H", 0.3333, 0.5, 0.3535], ["H", 0.5, 0.8333, 0.3535], ["H", 0.6667, 0.6667, 0.3535], ["H", 0.6667, 0.1667, 0.3535], ["H", 0.8333, 0.5, 0.3535], ["H", 0.0, 0.8333, 0.3535], ["H", 1.0, 0.3333, 0.3535], ["Ga", 0.9997, 0.5016, 0.9995], ["Ga", 0.1604, 0.8314, 0.0007], ["Ga", 0.9971, 0.9992, 0.0009], ["Ga", 0.1609, 0.3286, 0.0005], ["Ga", 0.338, 0.6647, 0.9976], ["Ga", 0.3299, 0.1655, 0.0007], ["Ga", 0.4968, 0.4987, 0.9976], ["Ga", 0.6704, 0.8352, 0.003], ["Ga", 0.4921, 0.9984, 0.0003], ["Ga", 0.6623, 0.3299, 0.0005], ["Ga", 0.8265, 0.6599, 0.0015], ["Ga", 0.8257, 0.1634, 0.0016], ["N", 0.1716, 0.6679, 0.0126], ["N", 0.3264, 0.9974, 0.015], ["N", 0.1643, 0.1647, 0.0147], ["N", 0.3309, 0.4968, 0.0131], ["N", 0.4989, 0.8332, 0.0131], ["N", 0.4968, 0.3341, 0.0134], ["N", 0.6605, 0.6615, 0.0147], ["N", 0.8331, 0.0015, 0.0159], ["N", 0.6589, 0.1638, 0.0147], ["N", 0.8309, 0.4955, 0.0144], ["N", 0.993, 0.8285, 0.0144], ["N", 0.9955, 0.3333, 0.0138], ["Ga", 0.1681, 0.667, 0.0566], ["Ga", 0.3326, 0.9998, 0.0577], ["Ga", 0.1666, 0.1665, 0.0576], ["Ga", 0.3337, 0.4999, 0.0567], ["Ga", 0.4991, 0.8331, 0.057], ["Ga", 0.4996, 0.334, 0.057], ["Ga", 0.6654, 0.665, 0.0576], ["Ga", 0.8338, 0.0005, 0.0583], ["Ga", 0.6655, 0.1663, 0.0576], ["Ga", 0.8333, 0.4991, 0.0574], ["Ga", 0.9992, 0.8329, 0.0575], ["Ga", 0.9996, 0.3337, 0.0572], ["N", 0.0, 0.5, 0.0715], ["N", 0.1667, 0.8333, 0.0715], ["N", 0.0, 0.0, 0.0715], ["N", 0.1667, 0.3333, 0.0715], ["N", 0.3333, 0.6667, 0.0715], ["N", 0.3333, 0.1667, 0.0715], ["N", 0.5, 0.5, 0.0715], ["N", 0.6667, 0.8333, 0.0715], ["N", 0.5, 0.0, 0.0715], ["N", 0.6667, 0.3333, 0.0715], ["N", 0.8333, 0.6667, 0.0715], ["N", 0.8333, 0.1667, 0.0715], ["Ga", 0.0, 0.5, 0.1147], ["Ga", 0.1667, 0.8333, 0.1147], ["Ga", 0.0, 0.0, 0.1147], ["Ga", 0.1667, 0.3333, 0.1147], ["Ga", 0.3333, 0.6667, 0.1147], ["Ga", 0.3333, 0.1667, 0.1147], ["Ga", 0.5, 0.5, 0.1147], ["Ga", 0.6667, 0.8333, 0.1147], ["Ga", 0.5, 0.0, 0.1147], ["Ga", 0.6667, 0.3333, 0.1147], ["Ga", 0.8333, 0.6667, 0.1147], ["Ga", 0.8333, 0.1667, 0.1147], ["N", 0.1667, 0.6667, 0.1288], ["N", 0.3333, 1.0, 0.1288], ["N", 0.1667, 0.1667, 0.1288], ["N", 0.3333, 0.5, 0.1288], ["N", 0.5, 0.8333, 0.1288], ["N", 0.5, 0.3333, 0.1288], ["N", 0.6667, 0.6667, 0.1288], ["N", 0.8333, 1.0, 0.1288], ["N", 0.6667, 0.1667, 0.1288], ["N", 0.8333, 0.5, 0.1288], ["N", 0.0, 0.8333, 0.1288], ["N", 1.0, 0.3333, 0.1288], ["Ga", 0.1667, 0.6667, 0.172], ["Ga", 0.3333, 1.0, 0.172], ["Ga", 0.1667, 0.1667, 0.172], ["Ga", 0.3333, 0.5, 0.172], ["Ga", 0.5, 0.8333, 0.172], ["Ga", 0.5, 0.3333, 0.172], ["Ga", 0.6667, 0.6667, 0.172], ["Ga", 0.8333, 1.0, 0.172], ["Ga", 0.6667, 0.1667, 0.172], ["Ga", 0.8333, 0.5, 0.172], ["Ga", 0.0, 0.8333, 0.172], ["Ga", 1.0, 0.3333, 0.172], ["N", 0.0, 0.5, 0.1862], ["N", 0.1667, 0.8333, 0.1862], ["N", 0.0, 0.0, 0.1862], ["N", 0.1667, 0.3333, 0.1862], ["N", 0.3333, 0.6667, 0.1862], ["N", 0.3333, 0.1667, 0.1862], ["N", 0.5, 0.5, 0.1862], ["N", 0.6667, 0.8333, 0.1862], ["N", 0.5, 0.0, 0.1862], ["N", 0.6667, 0.3333, 0.1862], ["N", 0.8333, 0.6667, 0.1862], ["N", 0.8333, 0.1667, 0.1862], ["Ga", 0.0, 0.5, 0.2294], ["Ga", 0.1667, 0.8333, 0.2294], ["Ga", 0.0, 0.0, 0.2294], ["Ga", 0.1667, 0.3333, 0.2294], ["Ga", 0.3333, 0.6667, 0.2294], ["Ga", 0.3333, 0.1667, 0.2294], ["Ga", 0.5, 0.5, 0.2294], ["Ga", 0.6667, 0.8333, 0.2294], ["Ga", 0.5, 0.0, 0.2294], ["Ga", 0.6667, 0.3333, 0.2294], ["Ga", 0.8333, 0.6667, 0.2294], ["Ga", 0.8333, 0.1667, 0.2294], ["N", 0.1667, 0.6667, 0.2435], ["N", 0.3333, 1.0, 0.2435], ["N", 0.1667, 0.1667, 0.2435], ["N", 0.3333, 0.5, 0.2435], ["N", 0.5, 0.8333, 0.2435], ["N", 0.5, 0.3333, 0.2435], ["N", 0.6667, 0.6667, 0.2435], ["N", 0.8333, 1.0, 0.2435], ["N", 0.6667, 0.1667, 0.2435], ["N", 0.8333, 0.5, 0.2435], ["N", 0.0, 0.8333, 0.2435], ["N", 1.0, 0.3333, 0.2435], ["H", 0.3333, 1.0, 0.266], ["H", 0.1667, 0.1667, 0.266], ["H", 0.3333, 0.5, 0.266], ["H", 0.5, 0.8333, 0.266], ["H", 0.6667, 0.6667, 0.266], ["H", 0.6667, 0.1667, 0.266], ["H", 0.8333, 0.5, 0.266], ["H", 0.0, 0.8333, 0.266], ["H", 1.0, 0.3333, 0.266], ["O", 0.1501, 0.8568, 0.7597], ["O", 0.1362, 0.2543, 0.898], ["Lu", 0.8009, 0.4986, 0.7282], ["Lu", 0.6669, 0.9868, 0.7587], ["O", 0.2366, 0.7417, 0.9176], ["Lu", 0.5352, 0.0211, 0.8196], ["O", 0.9915, 0.6796, 0.8242], ["O", 0.12, 0.3462, 0.717], ["O", 0.2228, 0.6329, 0.7098], ["O", 0.0979, 0.4535, 0.9143], ["O", 0.8742, 0.1378, 0.742], ["Ta", 0.682, 0.1834, 0.6855], ["O", 0.6496, 0.3306, 0.9591], ["O", 0.5084, 0.6792, 0.7041], ["O", 0.3695, 0.3433, 0.7099], ["O", 0.5081, 0.5063, 0.9544], ["O", 0.158, 0.3256, 0.661], ["O", 0.8272, 0.1719, 0.6617], ["O", 0.9945, 0.1075, 0.8461], ["Ta", 0.4047, 0.8309, 0.8914], ["O", 0.7829, 0.8885, 0.7751], ["O", 0.9298, 0.981, 0.9023], ["O", 0.9233, 0.4511, 0.7612], ["O", 0.3285, 0.9641, 0.8039], ["O", 0.4626, 0.0027, 0.9601], ["Lu", 0.9487, 0.8832, 0.7504], ["O", 0.3817, 0.6467, 0.9569], ["Lu", 0.2404, 0.2728, 0.749], ["Lu", 0.9193, 0.826, 0.9329], ["Ta", 0.674, 0.4806, 0.9343], ["O", 0.8271, 0.489, 0.9158], ["O", 0.7557, 0.828, 0.837], ["O", 0.5225, 0.8769, 0.8581], ["Lu", 0.2066, 0.0193, 0.6873], ["O", 0.4908, 0.4919, 0.6592], ["O", 0.0302, 0.0078, 0.7928], ["O", 0.3236, 0.1441, 0.7638], ["Ta", 0.6893, 0.7216, 0.6865], ["Ta", 0.0404, 0.5894, 0.9199], ["O", 0.4347, 0.0124, 0.9046], ["O", 0.2773, 0.2916, 0.8024], ["O", 0.3997, 0.5906, 0.8163], ["Ta", 0.5591, 0.7186, 0.9346], ["O", 0.1725, 0.8334, 0.6608], ["Lu", 0.0319, 0.6593, 0.7803], ["Lu", 0.9642, 0.1543, 0.9351], ["O", 0.6413, 0.0362, 0.7114], ["O", 0.5364, 0.3468, 0.9049], ["Lu", 0.2741, 0.4406, 0.9275], ["O", 0.1046, 0.0795, 0.7206], ["Lu", 0.4561, 0.8425, 0.6943], ["Ta", 0.2978, 0.9988, 0.9382], ["Ta", 0.8563, 0.9793, 0.8127], ["O", 0.3169, 0.6773, 0.6596], ["Ta", 0.4861, 0.3081, 0.8644], ["Ta", 0.5127, 0.3569, 0.6853], ["Lu", 0.5502, 0.6877, 0.8497], ["O", 0.6554, 0.3252, 0.6588], ["Ta", 0.9718, 0.3276, 0.7417], ["O", 0.4371, 0.8234, 0.7443], ["Lu", 0.2242, 0.0775, 0.8134], ["O", 0.8508, 0.3295, 0.709], ["O", 0.2104, 0.6195, 0.7873], ["O", 0.983, 0.0002, 0.9609], ["O", 0.0065, 0.7435, 0.9011], ["O", 0.3604, 0.5123, 0.7612], ["O", 0.124, 0.4014, 0.8382], ["O", 0.5413, 0.4838, 0.8513], ["O", 0.5304, 0.8397, 0.7969], ["O", 0.1912, 0.0254, 0.9093], ["O", 0.5903, 0.2701, 0.7108], ["Lu", 0.9987, 0.1528, 0.6873], ["O", 0.1458, 0.3136, 0.9602], ["O", 0.1452, 0.8562, 0.9597], ["O", 0.0169, 0.5475, 0.9599], ["O", 0.5755, 0.8902, 0.919], ["O", 0.6452, 0.8326, 0.66], ["O", 0.8305, 0.1913, 0.9026], ["O", 0.8046, 0.699, 0.6582], ["O", 0.3416, 0.9723, 0.715], ["O", 0.5457, 0.0802, 0.7711], ["O", 0.0952, 0.9295, 0.8533], ["O", 0.6544, 0.5345, 0.7035], ["O", 0.0401, 0.0217, 0.6605], ["O", 0.2636, 0.8005, 0.8604], ["Lu", 0.3066, 0.5002, 0.6893], ["Ta", 0.0887, 0.0748, 0.878], ["O", 0.4239, 0.6492, 0.8963], ["O", 0.0126, 0.5052, 0.6579], ["O", 0.5289, 0.03, 0.6615], ["O", 0.2926, 0.1947, 0.8582], ["O", 0.7629, 0.0812, 0.8079], ["Ta", 0.1136, 0.6577, 0.6817], ["Lu", 0.9945, 0.3338, 0.8753], ["Lu", 0.6506, 0.1191, 0.9295], ["O", 0.3288, 0.1538, 0.9596], ["O", 0.3634, 0.1905, 0.6616], ["O", 0.6912, 0.8217, 0.9626], ["O", 0.8063, 0.6361, 0.9607], ["O", 0.8625, 0.6644, 0.7588], ["Ta", 0.0731, 0.739, 0.8602], ["O", 0.5563, 0.2124, 0.8439], ["O", 0.0888, 0.3306, 0.7746], ["O", 0.0168, 0.5488, 0.8743], ["Ta", 0.3512, 0.9951, 0.7576], ["Ta", 0.3925, 0.6886, 0.7744], ["Ta", 0.2271, 0.427, 0.8056], ["O", 0.6813, 0.6661, 0.9142], ["O", 0.978, 0.6534, 0.7055], ["O", 0.8158, 0.8559, 0.7115], ["O", 0.7994, 0.144, 0.9617]]}, "structure_after_r2scan": {"lattice_angstrom": [[9.567, 5.524, 0.0], [-9.567, 5.524, 0.0], [0.0, 0.0, 45.292]], "sites_fractional": [["Ga", 0.0003, 0.4991, 0.6173], ["Ga", 0.1677, 0.8336, 0.6184], ["Ga", 0.0067, 0.0012, 0.6204], ["Ga", 0.1666, 0.3323, 0.6205], ["Ga", 0.3339, 0.6701, 0.6194], ["Ga", 0.3384, 0.1726, 0.6197], ["Ga", 0.5001, 0.5023, 0.6183], ["Ga", 0.666, 0.8347, 0.6197], ["Ga", 0.5039, 0.0044, 0.6205], ["Ga", 0.6686, 0.3352, 0.6182], ["Ga", 0.83, 0.6699, 0.6195], ["Ga", 0.8343, 0.1672, 0.62], ["N", 0.1671, 0.6682, 0.6044], ["N", 0.3356, 0.0028, 0.6064], ["N", 0.1712, 0.1689, 0.6052], ["N", 0.332, 0.5014, 0.6057], ["N", 0.5005, 0.8375, 0.6055], ["N", 0.5026, 0.3364, 0.6047], ["N", 0.664, 0.6686, 0.6043], ["N", 0.8374, 0.0011, 0.6066], ["N", 0.6696, 0.1684, 0.6051], ["N", 0.8341, 0.5037, 0.6055], ["N", 0.0012, 0.8335, 0.6055], ["N", 0.9999, 0.3317, 0.6052], ["Ga", 0.1672, 0.6672, 0.5618], ["Ga", 0.3341, 0.0007, 0.5626], ["Ga", 0.1674, 0.1671, 0.5625], ["Ga", 0.3328, 0.5, 0.5625], ["Ga", 0.5002, 0.834, 0.5625], ["Ga", 0.5, 0.3337, 0.5619], ["Ga", 0.6662, 0.667, 0.5619], ["Ga", 0.8341, 0.0001, 0.5629], ["Ga", 0.6672, 0.1665, 0.5622], ["Ga", 0.8332, 0.5009, 0.5622], ["Ga", 1.0, 0.8335, 0.5624], ["Ga", 0.0001, 0.3325, 0.5622], ["N", 0.0, 0.5, 0.548], ["N", 0.1667, 0.8333, 0.548], ["N", 0.0, 0.0, 0.548], ["N", 0.1667, 0.3333, 0.548], ["N", 0.3333, 0.6667, 0.548], ["N", 0.3333, 0.1667, 0.548], ["N", 0.5, 0.5, 0.548], ["N", 0.6667, 0.8333, 0.548], ["N", 0.5, 0.0, 0.548], ["N", 0.6667, 0.3333, 0.548], ["N", 0.8333, 0.6667, 0.548], ["N", 0.8333, 0.1667, 0.548], ["Ga", 0.0, 0.5, 0.5048], ["Ga", 0.1667, 0.8333, 0.5048], ["Ga", 0.0, 0.0, 0.5048], ["Ga", 0.1667, 0.3333, 0.5048], ["Ga", 0.3333, 0.6667, 0.5048], ["Ga", 0.3333, 0.1667, 0.5048], ["Ga", 0.5, 0.5, 0.5048], ["Ga", 0.6667, 0.8333, 0.5048], ["Ga", 0.5, 0.0, 0.5048], ["Ga", 0.6667, 0.3333, 0.5048], ["Ga", 0.8333, 0.6667, 0.5048], ["Ga", 0.8333, 0.1667, 0.5048], ["N", 0.1667, 0.6667, 0.4907], ["N", 0.3333, 1.0, 0.4907], ["N", 0.1667, 0.1667, 0.4907], ["N", 0.3333, 0.5, 0.4907], ["N", 0.5, 0.8333, 0.4907], ["N", 0.5, 0.3333, 0.4907], ["N", 0.6667, 0.6667, 0.4907], ["N", 0.8333, 1.0, 0.4907], ["N", 0.6667, 0.1667, 0.4907], ["N", 0.8333, 0.5, 0.4907], ["N", 0.0, 0.8333, 0.4907], ["N", 1.0, 0.3333, 0.4907], ["Ga", 0.1667, 0.6667, 0.4475], ["Ga", 0.3333, 1.0, 0.4475], ["Ga", 0.1667, 0.1667, 0.4475], ["Ga", 0.3333, 0.5, 0.4475], ["Ga", 0.5, 0.8333, 0.4475], ["Ga", 0.5, 0.3333, 0.4475], ["Ga", 0.6667, 0.6667, 0.4475], ["Ga", 0.8333, 1.0, 0.4475], ["Ga", 0.6667, 0.1667, 0.4475], ["Ga", 0.8333, 0.5, 0.4475], ["Ga", 0.0, 0.8333, 0.4475], ["Ga", 1.0, 0.3333, 0.4475], ["N", 0.0, 0.5, 0.4333], ["N", 0.1667, 0.8333, 0.4333], ["N", 0.0, 0.0, 0.4333], ["N", 0.1667, 0.3333, 0.4333], ["N", 0.3333, 0.6667, 0.4333], ["N", 0.3333, 0.1667, 0.4333], ["N", 0.5, 0.5, 0.4333], ["N", 0.6667, 0.8333, 0.4333], ["N", 0.5, 0.0, 0.4333], ["N", 0.6667, 0.3333, 0.4333], ["N", 0.8333, 0.6667, 0.4333], ["N", 0.8333, 0.1667, 0.4333], ["Ga", 0.0, 0.5, 0.3901], ["Ga", 0.1667, 0.8333, 0.3901], ["Ga", 0.0, 0.0, 0.3901], ["Ga", 0.1667, 0.3333, 0.3901], ["Ga", 0.3333, 0.6667, 0.3901], ["Ga", 0.3333, 0.1667, 0.3901], ["Ga", 0.5, 0.5, 0.3901], ["Ga", 0.6667, 0.8333, 0.3901], ["Ga", 0.5, 0.0, 0.3901], ["Ga", 0.6667, 0.3333, 0.3901], ["Ga", 0.8333, 0.6667, 0.3901], ["Ga", 0.8333, 0.1667, 0.3901], ["N", 0.1667, 0.6667, 0.376], ["N", 0.3333, 1.0, 0.376], ["N", 0.1667, 0.1667, 0.376], ["N", 0.3333, 0.5, 0.376], ["N", 0.5, 0.8333, 0.376], ["N", 0.5, 0.3333, 0.376], ["N", 0.6667, 0.6667, 0.376], ["N", 0.8333, 1.0, 0.376], ["N", 0.6667, 0.1667, 0.376], ["N", 0.8333, 0.5, 0.376], ["N", 0.0, 0.8333, 0.376], ["N", 1.0, 0.3333, 0.376], ["H", 0.3333, 1.0, 0.3535], ["H", 0.1667, 0.1667, 0.3535], ["H", 0.3333, 0.5, 0.3535], ["H", 0.5, 0.8333, 0.3535], ["H", 0.6667, 0.6667, 0.3535], ["H", 0.6667, 0.1667, 0.3535], ["H", 0.8333, 0.5, 0.3535], ["H", 0.0, 0.8333, 0.3535], ["H", 1.0, 0.3333, 0.3535], ["Ga", 0.0026, 0.5027, 0.9999], ["Ga", 0.1618, 0.8315, 0.9999], ["Ga", 0.9992, 0.9995, 0.001], ["Ga", 0.1635, 0.3291, 0.0004], ["Ga", 0.3415, 0.6659, 0.9975], ["Ga", 0.332, 0.1639, 0.9999], ["Ga", 0.4994, 0.4987, 0.9971], ["Ga", 0.6727, 0.8355, 0.003], ["Ga", 0.4945, 0.9986, 0.0002], ["Ga", 0.6648, 0.3305, 0.9997], ["Ga", 0.8286, 0.6605, 0.0019], ["Ga", 0.8285, 0.1636, 0.0016], ["N", 0.1747, 0.6695, 0.0128], ["N", 0.3282, 0.9964, 0.0149], ["N", 0.1673, 0.1653, 0.0145], ["N", 0.3334, 0.4972, 0.0129], ["N", 0.5017, 0.834, 0.0133], ["N", 0.499, 0.3337, 0.0129], ["N", 0.6618, 0.6613, 0.0148], ["N", 0.8354, 0.0019, 0.0161], ["N", 0.6614, 0.1647, 0.0145], ["N", 0.8329, 0.4954, 0.0144], ["N", 0.9955, 0.8291, 0.0145], ["N", 0.9983, 0.3337, 0.0138], ["Ga", 0.1687, 0.6676, 0.0566], ["Ga", 0.3325, 0.9996, 0.0574], ["Ga", 0.1671, 0.1666, 0.0573], ["Ga", 0.334, 0.4999, 0.0565], ["Ga", 0.4994, 0.8333, 0.0569], ["Ga", 0.4998, 0.3339, 0.0566], ["Ga", 0.6653, 0.6649, 0.0576], ["Ga", 0.8341, 0.0006, 0.0583], ["Ga", 0.6656, 0.1666, 0.0574], ["Ga", 0.8333, 0.4989, 0.0574], ["Ga", 0.9997, 0.833, 0.0575], ["Ga", 1.0, 0.3337, 0.0571], ["N", 0.0, 0.5, 0.0715], ["N", 0.1667, 0.8333, 0.0715], ["N", 0.0, 0.0, 0.0715], ["N", 0.1667, 0.3333, 0.0715], ["N", 0.3333, 0.6667, 0.0715], ["N", 0.3333, 0.1667, 0.0715], ["N", 0.5, 0.5, 0.0715], ["N", 0.6667, 0.8333, 0.0715], ["N", 0.5, 0.0, 0.0715], ["N", 0.6667, 0.3333, 0.0715], ["N", 0.8333, 0.6667, 0.0715], ["N", 0.8333, 0.1667, 0.0715], ["Ga", 0.0, 0.5, 0.1147], ["Ga", 0.1667, 0.8333, 0.1147], ["Ga", 0.0, 0.0, 0.1147], ["Ga", 0.1667, 0.3333, 0.1147], ["Ga", 0.3333, 0.6667, 0.1147], ["Ga", 0.3333, 0.1667, 0.1147], ["Ga", 0.5, 0.5, 0.1147], ["Ga", 0.6667, 0.8333, 0.1147], ["Ga", 0.5, 0.0, 0.1147], ["Ga", 0.6667, 0.3333, 0.1147], ["Ga", 0.8333, 0.6667, 0.1147], ["Ga", 0.8333, 0.1667, 0.1147], ["N", 0.1667, 0.6667, 0.1288], ["N", 0.3333, 1.0, 0.1288], ["N", 0.1667, 0.1667, 0.1288], ["N", 0.3333, 0.5, 0.1288], ["N", 0.5, 0.8333, 0.1288], ["N", 0.5, 0.3333, 0.1288], ["N", 0.6667, 0.6667, 0.1288], ["N", 0.8333, 1.0, 0.1288], ["N", 0.6667, 0.1667, 0.1288], ["N", 0.8333, 0.5, 0.1288], ["N", 0.0, 0.8333, 0.1288], ["N", 1.0, 0.3333, 0.1288], ["Ga", 0.1667, 0.6667, 0.172], ["Ga", 0.3333, 1.0, 0.172], ["Ga", 0.1667, 0.1667, 0.172], ["Ga", 0.3333, 0.5, 0.172], ["Ga", 0.5, 0.8333, 0.172], ["Ga", 0.5, 0.3333, 0.172], ["Ga", 0.6667, 0.6667, 0.172], ["Ga", 0.8333, 1.0, 0.172], ["Ga", 0.6667, 0.1667, 0.172], ["Ga", 0.8333, 0.5, 0.172], ["Ga", 0.0, 0.8333, 0.172], ["Ga", 1.0, 0.3333, 0.172], ["N", 0.0, 0.5, 0.1862], ["N", 0.1667, 0.8333, 0.1862], ["N", 0.0, 0.0, 0.1862], ["N", 0.1667, 0.3333, 0.1862], ["N", 0.3333, 0.6667, 0.1862], ["N", 0.3333, 0.1667, 0.1862], ["N", 0.5, 0.5, 0.1862], ["N", 0.6667, 0.8333, 0.1862], ["N", 0.5, 0.0, 0.1862], ["N", 0.6667, 0.3333, 0.1862], ["N", 0.8333, 0.6667, 0.1862], ["N", 0.8333, 0.1667, 0.1862], ["Ga", 0.0, 0.5, 0.2294], ["Ga", 0.1667, 0.8333, 0.2294], ["Ga", 0.0, 0.0, 0.2294], ["Ga", 0.1667, 0.3333, 0.2294], ["Ga", 0.3333, 0.6667, 0.2294], ["Ga", 0.3333, 0.1667, 0.2294], ["Ga", 0.5, 0.5, 0.2294], ["Ga", 0.6667, 0.8333, 0.2294], ["Ga", 0.5, 0.0, 0.2294], ["Ga", 0.6667, 0.3333, 0.2294], ["Ga", 0.8333, 0.6667, 0.2294], ["Ga", 0.8333, 0.1667, 0.2294], ["N", 0.1667, 0.6667, 0.2435], ["N", 0.3333, 1.0, 0.2435], ["N", 0.1667, 0.1667, 0.2435], ["N", 0.3333, 0.5, 0.2435], ["N", 0.5, 0.8333, 0.2435], ["N", 0.5, 0.3333, 0.2435], ["N", 0.6667, 0.6667, 0.2435], ["N", 0.8333, 1.0, 0.2435], ["N", 0.6667, 0.1667, 0.2435], ["N", 0.8333, 0.5, 0.2435], ["N", 0.0, 0.8333, 0.2435], ["N", 1.0, 0.3333, 0.2435], ["H", 0.3333, 1.0, 0.266], ["H", 0.1667, 0.1667, 0.266], ["H", 0.3333, 0.5, 0.266], ["H", 0.5, 0.8333, 0.266], ["H", 0.6667, 0.6667, 0.266], ["H", 0.6667, 0.1667, 0.266], ["H", 0.8333, 0.5, 0.266], ["H", 0.0, 0.8333, 0.266], ["H", 1.0, 0.3333, 0.266], ["O", 0.159, 0.844, 0.7608], ["O", 0.1461, 0.2641, 0.8977], ["Lu", 0.8043, 0.4939, 0.7284], ["Lu", 0.6732, 0.9715, 0.7577], ["O", 0.2596, 0.774, 0.9196], ["Lu", 0.554, 0.0312, 0.8187], ["O", 0.0014, 0.6771, 0.8257], ["O", 0.1218, 0.339, 0.7165], ["O", 0.2225, 0.6248, 0.7097], ["O", 0.1336, 0.485, 0.9154], ["O", 0.874, 0.1283, 0.7392], ["Ta", 0.6805, 0.1753, 0.6857], ["O", 0.6579, 0.3315, 0.9581], ["O", 0.5095, 0.6745, 0.7044], ["O", 0.3703, 0.3352, 0.7099], ["O", 0.5111, 0.5026, 0.9539], ["O", 0.1586, 0.3214, 0.6607], ["O", 0.8273, 0.1654, 0.6617], ["O", 0.0164, 0.0957, 0.8436], ["Ta", 0.4252, 0.8404, 0.8907], ["O", 0.7971, 0.8836, 0.7738], ["O", 0.9496, 0.9896, 0.9019], ["O", 0.924, 0.4405, 0.761], ["O", 0.3427, 0.9601, 0.8041], ["O", 0.472, 0.0024, 0.9599], ["Lu", 0.9584, 0.8736, 0.749], ["O", 0.394, 0.653, 0.9574], ["Lu", 0.2414, 0.2595, 0.7493], ["Lu", 0.9251, 0.8277, 0.9331], ["Ta", 0.686, 0.4872, 0.9335], ["O", 0.8468, 0.5051, 0.9174], ["O", 0.776, 0.8267, 0.8349], ["O", 0.5423, 0.891, 0.8571], ["Lu", 0.2129, 0.0161, 0.687], ["O", 0.4935, 0.4891, 0.6595], ["O", 0.0457, 0.0022, 0.7905], ["O", 0.3326, 0.1341, 0.763], ["Ta", 0.689, 0.7146, 0.6865], ["Ta", 0.0636, 0.6103, 0.9218], ["O", 0.4543, 0.0228, 0.9037], ["O", 0.2744, 0.2834, 0.8014], ["O", 0.3789, 0.571, 0.8173], ["Ta", 0.5688, 0.7262, 0.9343], ["O", 0.1747, 0.8292, 0.6607], ["Lu", 0.0325, 0.6472, 0.7816], ["Lu", 0.9729, 0.155, 0.9351], ["O", 0.6399, 0.0265, 0.7112], ["O", 0.5597, 0.3611, 0.902], ["Lu", 0.2913, 0.4417, 0.9282], ["O", 0.1082, 0.0711, 0.7203], ["Lu", 0.4531, 0.8358, 0.6948], ["Ta", 0.3059, 0.9897, 0.9368], ["Ta", 0.8743, 0.9781, 0.8109], ["O", 0.3175, 0.6727, 0.6598], ["Ta", 0.5054, 0.3245, 0.8615], ["Ta", 0.515, 0.352, 0.6854], ["Lu", 0.5605, 0.7046, 0.8421], ["O", 0.6566, 0.3201, 0.6589], ["Ta", 0.9713, 0.3186, 0.7405], ["O", 0.4339, 0.8144, 0.7466], ["Lu", 0.2366, 0.0754, 0.8132], ["O", 0.8498, 0.3238, 0.7084], ["O", 0.202, 0.5963, 0.7865], ["O", 0.9882, 0.0015, 0.9611], ["O", 0.0234, 0.7564, 0.9014], ["O", 0.3644, 0.5043, 0.7603], ["O", 0.0914, 0.3724, 0.8362], ["O", 0.5558, 0.4982, 0.8481], ["O", 0.5399, 0.814, 0.7987], ["O", 0.2134, 0.0371, 0.9083], ["O", 0.5865, 0.2587, 0.7106], ["Lu", 0.9995, 0.1461, 0.687], ["O", 0.1527, 0.316, 0.9599], ["O", 0.1432, 0.8513, 0.9588], ["O", 0.0285, 0.5515, 0.9607], ["O", 0.5934, 0.9003, 0.919], ["O", 0.6468, 0.8265, 0.6599], ["O", 0.8454, 0.2065, 0.9037], ["O", 0.8031, 0.6904, 0.6582], ["O", 0.3414, 0.958, 0.7147], ["O", 0.5554, 0.0685, 0.7708], ["O", 0.126, 0.9391, 0.8537], ["O", 0.6561, 0.5281, 0.7039], ["O", 0.0445, 0.0173, 0.6603], ["O", 0.277, 0.7916, 0.8608], ["Lu", 0.3074, 0.493, 0.6897], ["Ta", 0.11, 0.0855, 0.8779], ["O", 0.4347, 0.6608, 0.8968], ["O", 0.0107, 0.5033, 0.6578], ["O", 0.5278, 0.0241, 0.6614], ["O", 0.3104, 0.2112, 0.8581], ["O", 0.7731, 0.073, 0.8058], ["Ta", 0.1147, 0.6536, 0.6818], ["Lu", 0.0118, 0.3556, 0.8785], ["Lu", 0.6618, 0.1336, 0.9302], ["O", 0.3327, 0.1424, 0.9596], ["O", 0.3661, 0.1874, 0.6612], ["O", 0.6987, 0.8247, 0.9631], ["O", 0.8112, 0.6386, 0.9616], ["O", 0.868, 0.6562, 0.7594], ["Ta", 0.0902, 0.7483, 0.8606], ["O", 0.5679, 0.2221, 0.8403], ["O", 0.0846, 0.3118, 0.7732], ["O", 0.0302, 0.5598, 0.8771], ["Ta", 0.3578, 0.982, 0.7577], ["Ta", 0.3893, 0.6715, 0.7753], ["Ta", 0.2095, 0.4089, 0.8057], ["O", 0.6929, 0.6703, 0.9154], ["O", 0.9806, 0.6518, 0.7059], ["O", 0.8174, 0.8474, 0.7114], ["O", 0.8084, 0.1463, 0.9618]]}, "definitions": "The barrier for holes is the channel's valence edge less the insulator's, and that for electrons is the insulator's conduction edge less the channel's. By our own rule, the glass's valence edge passes over one filled level for every 20 anions, which in oxides usually puts it 0.2 to 0.7 eV under the highest, and with nitrogen can put it further. Its conduction edge passes over up to as many empty levels that are spread over fewer than ten atoms.", "run_times": ["r²SCAN and HSE06 on the channel's crystal (4 atoms): 11 s on 16 vCPUs (Intel Xeon).", "melt, quench and vibrations of the glass with PET-MAD, 6 runs (96 atoms): 1,146 to 2,656 s each on 4 vCPUs (AMD EPYC, Intel Xeon).", "r²SCAN relaxation of the glass in the DFT code, 6 runs (96 atoms): 163 to 670 s each on 16 vCPUs (AMD EPYC, Intel Xeon).", "levels of the glass in the DFT code, once with HSE06 and twice with dielectric-dependent PBE0, 6 runs (96 atoms): 315 to 1,113 s each on 16 vCPUs (AMD EPYC, Intel Xeon).", "melt and quench of the insulator on the channel with PET-MAD, 10 runs (279 atoms): 763 to 3,593 s each on 16 vCPUs (AMD EPYC, Intel Xeon).", "r²SCAN relaxation of the stack in the DFT code, 10 runs (369 atoms): 353 to 608 s each on 16 vCPUs (AMD EPYC, Intel Xeon)."]}